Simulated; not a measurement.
{"formula": "Cu3(PO4)F3", "space_group": "R3", "property": "lattice thermal conductivity", "of": {"temperature_K": 600}, "method": {"name": "the phonons' Boltzmann equation with three-phonon, four-phonon and isotope scattering but none by spins, and wave-like tunnelling between branches, on forces from r²SCAN", "program": "The DFT code, phono3py 4.13 and FourPhonon 1.3, with our own scripts for the force constants", "known_error": "In our tests near 300 K, some in PBEsol, crystals that were too anharmonic for this method or had imaginary modes came out at 0.3 to 4 times the measured value."}, "notes": ["The crystal is taken as perfectly ordered, and any mixing of its elements on one kind of site, as in a solid solution, would usually lower the conductivity, and greatly if their masses differ widely.", "The forces are those of the antiferromagnetic state that was calculated, at 0 K. Heat that the spins carry is left out, and so is their scattering of phonons. That scattering would lower the lattice's part, above all where the spins are disordered. In our test at 300 K, MnF₂, MnO and MnTe, and NiO and Fe₂O₃ with a U, came out at 0.7 to 1.4 times their measured conductivities, but Cr₂O₃ at 3.4 times.", "Wavevectors q are in the reciprocal axes of the conventional cell. After ≡ comes the shortest equivalent one.", "The remaining notes are on the crystal's structure and ground state.", "r²SCAN can choose the wrong magnetic order, or give one to a crystal that really has none."], "caution": "Some of these results are doubtful; see the notes after them.", "structure": {"cell": {"a": 11.045, "c": 4.484}, "sites": [["Cu", "9b", 0.0329, 0.187, 0], ["P", "3a", 0, 0, 0.5496], ["O", "3a", 0, 0, 0.1938], ["O", "9b", 0.0408, 0.8932, 0.6586], ["F", "9b", 0.1311, 0.3833, 0.9486]], "relaxed_in": "r²SCAN", "starting_structure": "a calculated one from the Open Quantum Materials Database"}, "values": {"conductivity_W_per_m_K": null}, "ground_state": {"method": "r²SCAN", "program": "dft", "energy_above_hull_meV_per_atom": 127, "magnetic_order": "antiferromagnetic"}, "notes_on_the_results": {"notes": ["The conductivity isn't settled, since at 600 K the calculated widths of its phonons are on average 31.3% of their frequencies, counting none as over 100%, and we trust this perturbation theory only up to 8%. The fitted force constants give no imaginary phonon.", "The solution itself came to 0.78 W/(m K), as a mean over directions. That and the figures below may be far off, and count as no values. In our tests, crystals that were too anharmonic mostly came out at 0.4 to 0.9 times their measured conductivities, but CuI at 4 times. The force constants were fitted to the forces in 64 randomly displaced supercells, with Born charges found by perturbation theory with PBEsol+U, on the crystal as relaxed in that, with a U of 7 eV on Cu.", "By direction, the solution came to 0.71 W/(m K) in the plane of a and b, and 0.90 along c.", "The heat capacity is 2.63 MJ/(m³ K). In displacements as large as classical thermal motion's, the cubic forces are 22% of the harmonic ones. The strongest bonds set that figure, which says little of a loosely held atom. Over all the modes, most of which carry little heat, the phonons' widths are on average 31.3% of their frequencies. Four-phonon collisions make 41% of the scattering of those that carry the heat.", "Half of the heat is carried by phonons below 70 cm⁻¹, and nine tenths below 604, in a spectrum that reaches 1056 and whose widest gap runs from 632 to 843. Half is carried by free paths of over 0.26 nm, in modes that hold 3.5% of the heat capacity. Half is carried by phonons that are faster than 1.7 km/s, and half by those that live longer than 0.17 ps. These medians follow whichever modes still carry the heat, so more scattering can raise them.", "By frequency, in steps of 100 cm⁻¹ from zero, the shares of the heat are 57, 16, 5, 4, 5, 3, 2, 0 and 5%, with 3% above 900. By branch, counted from the lowest at each wavevector, the first 6 carry 12, 18, 20, 3, 3 and 1%, and the other 27 together 43%.", "These are the 8 modes with the largest shares of the heat on this mesh of 825 wavevectors, each with its number of equivalent wavevectors, its frequency, speed and lifetime, and their joint share: branch 3 at q = (1/5, 0, 0), ×6, 28 cm⁻¹, 3.7 km/s, 1.9 ps, 7.8%; branch 2 at q = (1/5, 0, 0), ×6, 16 cm⁻¹, 2.5 km/s, 2.5 ps, 4.7%; branch 3 at q = (0, 0, 1/11), ×2, 37 cm⁻¹, 5.2 km/s, 1.4 ps, 3.9%; branch 2 at q = (1/5, 0, 1/11), ×6, 24 cm⁻¹, 2.6 km/s, 1.2 ps, 2.1%; branch 1 at q = (1/5, 0, 0), ×6, 12 cm⁻¹, 2.3 km/s, 1.2 ps, 1.9%; branch 2 at q = (0, 1/5, 1/11), ×6, 25 cm⁻¹, 2.6 km/s, 0.82 ps, 1.4%; branch 1 at q = (0, 1/5, 1/11), ×6, 22 cm⁻¹, 2.5 km/s, 0.84 ps, 1.3%; branch 3 at q = (1/5, 0, 1/11), ×6, 42 cm⁻¹, 3.6 km/s, 0.39 ps, 1.3%. The modes nearest Γ also stand for the longer waves that the mesh misses, so their shares, and those of the lowest frequencies, depend on the mesh. The four-phonon rates are sampled at random, so the lifetime and share of a mode that is scattered mostly that way can be far off.", "It would be 14% higher without four-phonon scattering, the same with one isotope of each element, and the same by relaxation times, which treat every collision as resisting the flow. Tunnelling between modes gives 85% of it, or 0.66 W/(m K), which is left out of the shares of the heat above. In grains of 100 nm, whose walls scatter every phonon, it is 0.77 W/(m K), or 99% as much. That includes 0.66 W/(m K) of tunnelling, which was calculated again with the walls' scattering added to the modes' widths. Of the heat in those grains, tunnelling aside, half is carried below 73 cm⁻¹ and nine tenths below 606, and the lowest three branches carry 49%. With tunnelling, the conductivity within such a grain is 0.71 W/(m K) along a, 0.71 along b and 0.90 along c. Tunnelling isn't calculated again for the mean values without four-phonon scattering and with one isotope of each element, but is held at 0.66 W/(m K).", "By the fitted force constants, the lowest optical mode at Γ is 67 cm⁻¹, with 59% of its kinetic energy on Cu and 29% on F; and the lowest mode of the waves that double the cell, at q = (0, 1/2, 1) ≡ (1/2, 1/2, 0), is 9 cm⁻¹, moving the atoms mostly perpendicular to c, with 44% of its kinetic energy on Cu, 38% on F and 13% on O. Under 40 cm⁻¹ the fit can be off by tens of cm⁻¹, and can hide a weak instability. A mode can be low because its atoms are heavy, so these shares needn't show which atom is held most loosely.", "At 600 K its phonons are strongly damped. Heat then also shifts their frequencies, which is left out, and can change the value by a third or more.", "In its harmonic spectrum, by frozen waves, a mode at Γ or on the zone's boundary is too soft, beside the calculation's noise, to be sure of its frequency or that it's real.", "The remaining notes are on the crystal's structure and ground state.", "Without a U, the gap in r²SCAN of a compound with moments on an open d shell can be several times too narrow."]}, "run_times": {"this_property": ["Drawing of randomly displaced supercells: 2 s on 4 vCPUs (AMD EPYC).", "r²SCAN single point, 68 runs (spin-polarised): from 15 s (66 atoms, 2×2×2 k-mesh) to 2.7 min (110 atoms, 2×2×2 k-mesh) on 16 vCPUs, summing to 57 min.", "PBEsol+U single point, 4 runs (22 atoms, spin-polarised): from 13 s (3×3×3 k-mesh, light settings) to 22 s (28 k-points) on 4 vCPUs (Intel Xeon), summing to 64 s.", "PBEsol+U single point (22 atoms, 162 k-points, spin-polarised): 19 s on 16 vCPUs (AMD EPYC).", "PBEsol+U search for the lowest filling of the orbitals, 2 runs (22 atoms, 2×2×2 k-mesh, spin-polarised, light settings): 10 to 17 s each on 4 vCPUs (Intel Xeon).", "PBEsol+U relaxation (22 atoms, 28 k-points, spin-polarised, 7 steps): 17 s on 16 vCPUs (Intel Xeon).", "PBEsol+U single point with band energies, 3 runs (22 atoms, 162 k-points, spin-polarised): from 20 s (bands at 47 k-points) to 43 s (bands at 29 k-points) on 16 vCPUs, summing to 88 s.", "PBEsol+U DFPT permittivity and Born charges with their ground state (22 atoms, 54 k-points, further k-points of its own for the field's response, spin-polarised): 21 s on 16 vCPUs (AMD EPYC).", "phono3py and FourPhonon, phonon Boltzmann transport with three-phonon scattering and randomly sampled four-phonon processes, after a fit of force constants to given forces (11 atoms, 825 three-phonon q-points): 3.5 min on 16 vCPUs (AMD EPYC).", "Together these used 17 vCPU-hours."]}}